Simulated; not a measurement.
{"formula": "Ag6SeSCl2", "space_group": "P1", "property": "refractive index and optical absorption", "method": {"name": "r²SCAN by independent particles, moved to HSE06's gap, without excitons, local fields, phonons or spin–orbit coupling", "program": "dft", "known_error": "In our tests on 54 crystals with direct gaps over 1.2 eV, it missed the refractive index measured below the gap by 3% on average, while Abbe numbers were about a quarter too high, and absorption near the edge was often only half the measured."}, "notes": ["The onsets share the error of HSE06's gap. In our tests on 80 compounds of Cu or Ag, HSE06 missed the measured gap by 0.35 eV on average, and was usually too narrow.", "The remaining notes are on the crystal's structure and ground state.", "r²SCAN puts Cu's and Ag's filled d levels too high, so such a compound's gap is typically 0.6 to 1.1 eV too narrow, and can close."], "structure": {"cell": {"a": 6.557, "b": 6.599, "c": 6.759, "alpha": 64.02, "beta": 60.9, "gamma": 60.89}, "sites": [["Ag", "1a", 0, 0, 0], ["Ag", "1a", -0.0041, 0.4703, 0.5655], ["Ag", "1a", 0.4055, 0.491, 0.0571], ["Ag", "1a", 0.5067, 0.6518, 0.5482], ["Ag", "1a", 0.5366, 0.9057, 0.876], ["Ag", "1a", 0.8885, 0.2427, 0.3445], ["Se", "1a", 0.212, 0.7883, 0.3096], ["S", "1a", 0.7095, 0.2337, 0.7813], ["Cl", "1a", 0.4797, 0.0869, 0.4593], ["Cl", "1a", 0.975, 0.5627, 0.9581]], "relaxed_in": "r²SCAN", "starting_structure": "a calculated one from the Alexandria database"}, "values": {"refractive_index_at_long_wavelengths": 2.5, "electronic_permittivity": 6.27, "refractive_index_at_589_nm": 2.81, "refractive_index_at_589_nm_by_polarisation": {"at 22° from a": 2.67, "at 21° from b": 2.86, "at 38° from c": 2.88}, "birefringence_at_long_wavelengths": 0.144, "birefringence_at_589_nm": 0.216, "abbe_number": null, "onset_of_direct_absorption_at_1_per_μm_eV": 2.17, "onset_above_band_gap_eV": 0.59, "onset_of_direct_absorption_at_10_per_μm_eV": 3.0, "direct_absorption_at_589_nm_per_μm": 0, "efficiency_of_an_ideal_solar_cell_0.5_μm_thick_by_direct_absorption_percent": 12.7}, "ground_state": {"method": "r²SCAN", "program": "dft", "energy_above_hull_meV_per_atom": 20, "magnetic_order": "none"}, "notes_on_the_results": {"notes": ["Every transition is moved up by 0.66 eV, which makes the least direct gap 2.12 eV, as in HSE06. The band gap in HSE06 is 1.57 eV, and without phonons nothing is absorbed between the two.", "The transition across r²SCAN's least direct gap, at Γ, is allowed: its Kane energy 2|p|²/m is 1.20 eV, as a mean over polarisations.", "Some polarisation reaches 1 per μm at 2.12 eV, and at 2.34 eV all of them do, a spread of 0.22 eV. The first polarisation lies at 35° from c and the last at 19° from a, 87° apart.", "Up to 9 eV, the mean ε₂, smoothed by 0.1 eV, has peaks of 6.7 at 4.6 eV and 6.2 at 6.3 eV.", "The mean index rises by 0.2048 from 656 to 486 nm, for an Abbe number of 8.8, which doesn't count, since the crystal absorbs at or near those wavelengths.", "Sunlight (AM1.5G) offers 26.4 mA/cm² above the band gap of 1.57 eV, of which a film 500 nm thick on a mirror, with no reflection at its front, absorbs 11.1 by direct transitions. With only the radiative loss of a perfect absorber with that gap, a film's efficiency would be 12.7%. With so indirect a gap a real film also absorbs with a phonon's help, as silicon does, and could be far more efficient."]}, "run_times": {"this_property": ["HSE06 single point with band energies (10 atoms, 4×4×4 k-mesh, bands at 2 k-points): 36 s on 16 vCPUs (AMD EPYC).", "r²SCAN single point with independent-particle optics (10 atoms, 192 k-points, 48-point k-mesh for the optics, 117 bands, k·p interpolation between the k-points): 55 s on 16 vCPUs (Intel Xeon).", "r²SCAN single point with independent-particle optics (10 atoms, 192 k-points, 1 k-point for the optics, 15 empty bands): 2.2 min on 16 vCPUs (Intel Xeon).", "Together these used 59 vCPU-minutes."]}}